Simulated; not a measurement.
{"formula": "RbAsSe3", "space_group": "P2_1", "property": "relaxed structure and formation energy", "method": {"name": "r²SCAN+rVV10", "program": "dft"}, "notes": ["A learned potential took the relaxation's first steps, and DFT finished it. No distortion of lower symmetry was looked for, except any that an order of spins or orbitals brings, so the crystal may be unstable against one.", "The hull is built from a list of measured and predicted phases of these elements, in the same method. Most of those were relaxed by a learned potential and then loosely by DFT, which in a few left the potential's cell as it was.", "A label such as Se1 counts that element's sites, in the structure's order.", "The formation energy is relative to bcc Rb, grey As and trigonal Se.", "Our list of phases has no other structure of this formula, so none was compared.", "The gap in r²SCAN+rVV10 is typically 20 to 30% too narrow, by our tests."], "structure": {"cell": {"a": 4.975, "b": 7.738, "c": 8.202, "beta": 99.94}, "sites": [["Rb", "2a", 0.0611, 0, 0.1832], ["As", "2a", 0.2822, 0.0413, 0.7601], ["Se", "2a", 0.0868, 0.3908, 0.4253], ["Se", "2a", 0.4158, 0.6075, 0.4455], ["Se", "2a", 0.4869, 0.818, 0.9166]], "relaxed_in": "r²SCAN+rVV10", "before_relaxation": {"source": "a guess, made by putting other elements into another crystal's structure, and relaxing or resizing it with learned potentials", "space_group": "P2_1", "cell": {"a": 5.046, "b": 7.825, "c": 8.424, "beta": 100.91}, "sites": [["Rb", "2a", 0.0651, 0, 0.1821], ["As", "2a", 0.2922, 0.0376, 0.7534], ["Se", "2a", 0.0789, 0.3871, 0.4282], ["Se", "2a", 0.4125, 0.5969, 0.4474], ["Se", "2a", 0.4847, 0.8179, 0.9139]]}}, "values": {"formation_energy_eV_per_atom": -0.59, "energy_above_hull_meV_per_atom": 0, "cohesive_energy_eV_per_atom": 2.99, "band_gap_eV": 1.46, "gap_is_direct": false, "least_direct_gap_eV": 1.47, "density_g_per_cm3": 4.24, "volume_Å3_per_atom": 31.1, "magnetic_order": "none", "dimensions_of_bonding": 3, "is_polar": true, "nearest_neighbours_Å": {"As–Se": 2.28, "Se–Se": 2.33, "Rb–Se": 3.52}, "neighbours": {"Rb": "8 Se at 3.52 to 3.96 Å and 2 As at 3.83 and 4.00 Å [1 more Se at 4.25 Å]", "As": "3 Se (1 at 2.28, 1 at 2.46 and 1 at 2.50 Å) and 2 Rb at 3.83 and 4.00 Å", "Se1": "1 Se at 2.33 Å, 1 As at 2.46 Å (Se–Se–As 98°) and 2 Rb at 3.52 and 3.61 Å", "Se2": "1 Se at 2.33 Å, 1 As at 2.50 Å (Se–Se–As 108°) and 2 Rb at 3.74 and 3.96 Å", "Se3": "1 As at 2.28 Å and 4 Rb at 3.52 to 3.66 Å"}, "lowest_mixture_of_other_formulas": [{"formula": "RbAs3Se5", "space_group": "P2_1/c", "share_of_atoms": 0.45, "formation_energy_eV_per_atom": -0.405, "structure_is_by_analogy": true}, {"formula": "Rb3AsSe4", "space_group": "Pnma", "share_of_atoms": 0.3, "formation_energy_eV_per_atom": -0.989, "structure_is_from": "the Materials Project"}, {"formula": "Rb3AsSe16", "space_group": "Fd-3", "share_of_atoms": 0.25, "formation_energy_eV_per_atom": -0.41, "structure_is_from": "the Materials Project"}], "energy_above_that_mixture_meV_per_atom": -8}, "notes_on_the_results": {"notes": ["The relaxed crystal is itself among the listed phases, one built by analogy with a form of CsAsSe₃.", "No moments survive from a start with parallel spins.", "The band gap is indirect, from a point near k = (0.27, 0, −0.54) to a point near k = (0.3, 0, −0.47). At their nearest, the two edges' k-points lie 0.07 Å⁻¹ apart. The least direct gap lies at a point near k = (0.29, 0, −0.51). Here k is in the reciprocal axes of the conventional cell."], "on_the_method": {"known_error": "On compounds with a large volume per atom in our tests, it missed measured formation enthalpies by 0.06 eV per atom and volumes by 1.7% on average. Its competing phases and elements may have used any of our builds. Put on one zero, their energies agreed within 0.13 meV per atom in nine of ten, but about one magnetic run in fifty ended in another state."}}, "run_times": {"relaxation_and_ground_state": ["The learned potential PET-MAD, first guess at the structure, which DFT may not use (10 atoms): 13 s on 4 vCPUs (AMD EPYC).", "r²SCAN+rVV10 single point (10 atoms, 36 k-points, spin-polarised): 36 s on 4 vCPUs (Intel Xeon).", "r²SCAN+rVV10 single point (10 atoms, 144 k-points): 12 s on 16 vCPUs (AMD EPYC).", "r²SCAN+rVV10 relaxation (10 atoms, 36 k-points, 8 steps): 9 s on 16 vCPUs (AMD EPYC).", "r²SCAN+rVV10 single point with band energies (10 atoms, 36 k-points, bands at 92 k-points): 9 s on 16 vCPUs (AMD EPYC).", "r²SCAN+rVV10 single point with band energies (10 atoms, 36 k-points, bands at 19 k-points): 25 s on 4 vCPUs (Intel Xeon).", "Together these used 13 vCPU-minutes."]}}